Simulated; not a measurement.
{"subject": "Diffusion of one Hf adatom on W(211)", "series": ["Adatoms on W(211), in which the adatom changes", "Hf adatoms on metals' bcc (211) faces, in which the substrate's metal changes"], "substrate": "The cell has W₈₄ and one adatom, in 10.93 × 13.38 Å at 90°, and is 23.1 Å high. It was cut from the bcc crystal (a = 3.154 Å in PBEsol), with close-packed rows along x, and its lowest 36 atoms are held. The clean slab was relaxed in each semilocal method, also from one random shake, which found nothing lower by over 0.02 eV. No other reconstruction was tried, whatever the real face does.", "method": {"PBEsol": "Plane-wave PAW in the DFT code, with a cutoff of 420 eV (the middle of a smooth one), 3 × 3 k-points centred on Γ, Gaussian smearing of 0.15 eV extrapolated to zero, and a dipole correction. Sites and saddles were run without spin, unless a test of each found a lower magnetic state. Each site and saddle is converged to 0.03 eV/Å on DFT's own forces, and each saddle's DFT curvature along its path is negative or nearly zero, unless a doubt says otherwise. Forces had an SCF tolerance of 1e-6 eV an atom, which is looser than the default. Each energy had the default, and the program's search for lower electronic states. In a magnetic slab that search keeps the order of the slab's moments.", "r²SCAN+rVV10": "Converged in the same way at its own lattice constant (+0.2%), with a cutoff of 450 eV. Its points began at PBEsol's, and it had no search of its own for other sites or paths.", "RPBE": "Converged in the same way at its own lattice constant (+1.4%), with a cutoff of 420 eV. Its points began at PBEsol's, and it had no search of its own for other sites or paths.", "search": "The learned potential PET-MAD-S v1.6.0 and then PET-OMAD-S v1.0.0, corrected to this case's 23 PBEsol points, proposed the structures. From 9 unlike places it found 1 site and traced 2 paths between sites, and 2 exchanges with one surface atom, of which DFT followed the lowest if it came within about 0.6 eV of the hops. Every energy here is DFT's, but which sites a saddle joins, and the stability of each point in other directions, rest on that corrected potential.", "left_out": "The energies have no zero-point or thermal part, and no spin–orbit coupling. The cell is neutral, and the surface has no defects but those named."}, "known_errors": ["Against 87 measured barriers on flat faces, mostly of metals, r²SCAN+rVV10's median error is 26% (0.08 eV), more often too high than too low, which misses our mark of 20%. Between cases that share an adatom or a substrate and differ by over 0.1 eV, it has the right order in 169 of 186 pairs, with a mean error of 47% of the mean difference. The measurements have errors too, and those of different laboratories sometimes differ severalfold. On the 67 that all three have, the median errors are 25% in r²SCAN+rVV10, 26% in PBEsol and 19% in RPBE.", "Against 26 measured adsorption energies of metal atoms, nearly all on metals, r²SCAN+rVV10's median error is 26% (0.53 eV; always guessing the measured median gives 15%), and it binds too strongly in 21. That misses our mark of 10%.", "A harder search from other starts, begun on another potential, was made for 24 random cases of this sort. It changed none of 31 barriers by over 0.03 eV, and 2 more had a value in only one of the searches. Rearranged structures are only met by chance, and it met one over 0.1 eV below the usual search's lowest in 1 of those cases. In one its lowest site was 1.6 eV (20%) higher.", "In 15 random cases on flat metals, two more layers with a finer k-mesh and more vacuum changed barriers by a mean of 0.01 eV (2% of their mean size) and at most 0.03 eV, and adsorption energies by a mean of 0.04 eV (1% or less of their mean size) and at most 0.14 eV. In 1 case the larger cell gave no barrier. In one more the two cells' lowest sites were unlike structures, 2.8 eV apart.", "In 11 random cases on flat metals, a wider cell changed barriers by a mean of 0.01 eV (3% of their mean size) and at most 0.07 eV, and adsorption energies by a mean of 0.04 eV (1% of their mean size) and at most 0.11 eV. In one more the two cells' lowest sites were unlike structures, 1.1 eV apart."], "meanings": "An adsorption energy is from the clean slab and the free atom, and is negative where the atom binds. A barrier for hopping is the highest saddle on the lowest route that was found from the adatom's lowest site to a copy of it, less that site's energy. A structure counts as rearranged, and not as a site, if an atom of the slab has left its place, or if the adatom lies over 2 Å below where it would touch the slab from above (by covalent radii). In an exchange the adatom takes a surface atom's place, and that atom becomes the adatom. Its barrier also counts from the lowest site.", "doubts": ["Some of these results are doubtful; see the notes after them."], "energies_eV": {"barrier for hopping, in the easiest direction": {"PBEsol": 0.579, "r²SCAN+rVV10": 0.607, "RPBE": 0.565}, "barrier for hopping, in any other direction": {"PBEsol": 2.876, "r²SCAN+rVV10": 2.92, "RPBE": 2.628}, "barrier for exchange with a surface atom": {"PBEsol": 2.204, "r²SCAN+rVV10": 2.342, "RPBE": 2.119}, "adsorption energy": {"PBEsol": -7.719, "r²SCAN+rVV10": -7.359, "RPBE": -6.482}}, "agreement_between_methods": ["The barrier for hopping spans 0.042 eV among these 3 methods, or 7% of their mean size.", "The adsorption energy spans 1.237 eV among these 3 methods, or 17% of their mean size.", "Of the easiest hop and exchange, the easiest hop is lower in PBEsol, r²SCAN+rVV10 and RPBE.", "They agree on the sign of each energy that more than one of them gives."], "rates_per_second": {"about": "At 25, 100, 250 and 400 °C, for crossing one copy of that saddle from the site that its barrier counts from, by transition-state theory with no tunnelling or recrossing. Every method takes PBEsol's prefactors, which treat the adatom alone, on a held slab, as a quantum harmonic oscillator. The prefactors haven't been checked against measurements, and an error of 0.1 eV in a barrier changes a rate 49-fold at 25 °C and 5.6-fold at 400 °C.", "hopping, in the easiest direction": {"prefactor": "1.9e12, 1.9e12, 1.9e12, 1.9e12 (from vibrations of 1.9, 3.1 and 4.2 THz at the site, and 3.0 and 4.1 THz across the saddle)", "PBEsol": "3.2e2, 2.9e4, 5.1e6, 8.9e7", "r²SCAN+rVV10": "1.1e2, 1.2e4, 2.7e6, 5.5e7", "RPBE": "5.4e2, 4.5e4, 7.0e6, 1.1e8", "fastest_over_slowest": "5.1, 3.7, 2.5, 2.1"}, "hopping, in any other direction": {"prefactor": "3.1e12, 3.1e12, 3.1e12, 3.1e12 (from vibrations of 1.9, 3.1 and 4.2 THz at the site, and 1.9 and 4.1 THz across the saddle)", "PBEsol": "7.6e-37, 4.5e-27, 6.1e-16, 9.1e-10", "r²SCAN+rVV10": "1.4e-37, 1.1e-27, 2.3e-16, 4.3e-10", "RPBE": "1.2e-32, 1.0e-23, 1.5e-13, 6.6e-8", "fastest_over_slowest": "8.6e4, 8.8e3, 6.5e2, 1.5e2"}, "exchange with a surface atom": {"prefactor": "1.9e12, 1.9e12, 1.9e12, 1.9e12 (assumed to be that for hopping in the easiest direction, so these rates may be tenfold off or more)", "PBEsol": "1.1e-25, 3.3e-18, 1.1e-9, 6.1e-5", "r²SCAN+rVV10": "5.0e-28, 4.5e-20, 5.3e-11, 5.6e-6", "RPBE": "2.9e-24, 4.6e-17, 7.4e-9, 2.6e-4", "fastest_over_slowest": "5.9e3, 1.0e3, 1.4e2, 47"}}, "routes_in_PBEsol": {"barrier for hopping, in the easiest direction": "The route runs along the close-packed rows. On the corrected potential the route has 1 move, of 2.7 Å, and advances by (-2.7, 0.0) Å.", "barrier for hopping, in any other direction": "The route runs across the close-packed rows. On the corrected potential the route has 1 move, of 4.5 Å, and advances by (0.0, -4.5) Å.", "barrier for exchange with a surface atom": "On the corrected potential the W atom that is pushed out ends 5.2 Å from where the adatom was, across the close-packed rows."}, "sites_and_saddles_in_PBEsol": {"lowest site": {"nearest_neighbours_A": "1 W at 2.68, 2 W at 2.73, 1 W at 2.99, 2 W at 3.17", "height_over_the_clean_slab's_outermost_atom_A": 1.33, "most_displaced_atom_of_the_slab": "W, by 0.09 Å", "adatom's_Bader_charge_e": 0.79, "adatom's_Hirshfeld_moment_muB": 0.0, "change_in_the_work_function_eV": -0.28, "atoms_around_the_adatom_A": "Hf 0.00 0.00 0.00; W 0.95 0.00 -2.50; W -0.85 -2.25 -1.29; W -0.85 2.25 -1.29; W -1.82 0.00 -2.38; W 1.86 -2.20 -1.31; W 1.86 2.20 -1.31"}, "saddle of the hop in the easiest direction": {"energy_over_the_lowest_site_eV": 0.579, "nearest_neighbours_A": "1 W at 2.62, 2 W at 2.70", "height_over_the_clean_slab's_outermost_atom_A": 1.34, "most_displaced_atom_of_the_slab": "W, by 0.15 Å", "adatom's_Bader_charge_e": 0.78, "adatom's_Hirshfeld_moment_muB": 0.0, "change_in_the_work_function_eV": -0.25, "adatom's_rough_share_of_the_motion_along_the_path": 0.96, "atoms_around_the_adatom_A": "Hf 0.00 0.00 0.00; W -0.44 0.00 -2.58; W 0.52 2.30 -1.31; W 0.52 -2.31 -1.31; W 2.27 0.00 -2.38; W -2.17 2.22 -1.30; W -2.17 -2.22 -1.30; W -3.17 0.00 -2.41; W 3.23 2.23 -1.31; W 3.23 -2.23 -1.31"}, "saddle of the hop in another direction": {"energy_over_the_lowest_site_eV": 2.876, "nearest_neighbours_A": "1 W at 2.58, 1 W at 2.62", "height_over_the_clean_slab's_outermost_atom_A": 2.16, "most_displaced_atom_of_the_slab": "W, by 0.07 Å", "adatom's_Bader_charge_e": 0.54, "adatom's_Hirshfeld_moment_muB": 0.0, "change_in_the_work_function_eV": -0.46, "adatom's_rough_share_of_the_motion_along_the_path": 0.96, "atoms_around_the_adatom_A": "Hf 0.00 0.00 0.00; W 1.36 0.00 -2.20; W -1.48 0.00 -2.17; W 0.31 2.24 -3.25; W 0.31 -2.24 -3.25; W 4.06 0.00 -2.14; W -0.59 0.00 -4.59; W -2.43 2.24 -3.25; W -2.43 -2.24 -3.25"}, "saddle of the exchange": {"energy_over_the_lowest_site_eV": 2.204, "nearest_neighbours_A": "1 W at 2.63, 1 W at 2.72, 1 W at 2.74, 1 W at 3.02, 1 W at 3.07", "height_over_the_clean_slab's_outermost_atom_A": 1.08, "most_displaced_atom_of_the_slab": "W, by 1.14 Å, with its neighbours 1 W at 2.43, 1 Hf at 2.63, 1 W at 2.72, 1 W at 2.81 Å", "adatom's_Bader_charge_e": 0.83, "adatom's_Hirshfeld_moment_muB": 0.0, "change_in_the_work_function_eV": -0.22, "adatom's_rough_share_of_the_motion_along_the_path": 0.24, "atoms_around_the_adatom_A": "Hf 0.00 0.00 0.00; W -0.33 -2.56 -0.51; W -1.38 0.71 -2.23; W 1.43 0.66 -2.25; W 2.36 -1.54 -1.09; W -0.36 2.86 -1.05; W -2.90 -1.59 -1.09; W 0.41 -1.59 -3.38; W 2.34 2.85 -1.07"}, "end of the exchange": {"nearest_neighbours_A": "1 W at 2.80, 2 W at 2.84, 1 W at 2.86, 1 W at 2.87, 1 W at 3.01, 1 W at 3.14, 1 W at 3.17, 1 W at 3.30", "height_over_the_clean_slab's_outermost_atom_A": 0.32, "most_displaced_atom_of_the_slab": "W, by 3.11 Å, with its neighbours 1 W at 2.44, 1 W at 2.59, 1 W at 2.63, 1 W at 2.87, 1 Hf at 3.01 Å", "place": "in the place of the atom that it pushed out", "adatom's_Bader_charge_e": 1.03, "adatom's_Hirshfeld_moment_muB": 0.0, "change_in_the_work_function_eV": -0.13, "atoms_around_the_adatom_A": "Hf 0.00 0.00 0.00; W -2.79 -0.04 -0.26; W 2.82 0.01 -0.33; W 0.82 0.00 -2.72; W -0.95 -2.24 -1.51; W -1.02 2.26 -1.43; W -1.84 -2.26 0.76; W 1.73 2.21 -1.41; W 1.77 -2.21 -1.43; W -1.90 0.01 -2.70"}}, "clean_surface": {"work_function_eV": {"PBEsol": 4.35, "r²SCAN+rVV10": 4.4, "RPBE": 4.12}, "top_layer's_d_band_centre_from_the_Fermi_level_eV": {"PBEsol": {"W": -0.02}}, "largest_Hirshfeld_moment_of_an_atom_muB": {"PBEsol": 0.0, "r²SCAN+rVV10": 0.44, "RPBE": 0.0}}, "free_atom": {"moment_muB": {"PBEsol": 2.0, "r²SCAN+rVV10": 2.0, "RPBE": 2.0}}, "notes_on_the_results": {"doubts": ["For the lowest site, saddle of the hop in the easiest direction, saddle of the hop in another direction, saddle of the exchange and clean slab, the program warned in r²SCAN+rVV10 that it couldn't confirm the electronic state as the lowest.", "The clean slab is magnetic in r²SCAN+rVV10 (up to 0.44 μB on an atom), but not in PBEsol and RPBE. That magnetism may be an error of the functional, which its values then carry."]}, "run_times": ["r²SCAN+rVV10 relaxation of a bulk metal in the DFT code (1 atoms): 9 s on 8 vCPUs (AMD EPYC).", "r²SCAN+rVV10 relaxation of a clean slab (84 atoms): 4,214 s on 16 vCPUs (AMD EPYC).", "PBEsol relaxation of a bulk metal in the DFT code (1 atoms): 8 s on 8 vCPUs (AMD EPYC).", "PBEsol relaxation of a clean slab, 2 runs (84 atoms): 179 to 301 s each on 16 vCPUs (AMD EPYC).", "search for sites and paths on the learned potential PET-MAD-S v1.6.0 (85 atoms): 153 s on 8 vCPUs (AMD EPYC).", "PBEsol single points that steer the search in the DFT code, 4 runs (85 atoms): 18 to 25 s each on one H100.", "search for sites and paths on the learned potential PET-OMAD-S v1.0.0, corrected to the DFT points so far, 3 runs (85 atoms): 144 to 222 s each on 8 vCPUs (AMD EPYC, Intel Xeon).", "PBEsol points that settle a minimum, and its search for lower states, in the DFT code, 2 runs (85 atoms): 35 to 41 s each on one H100.", "PBEsol points that settle a saddle, and its search for lower states, in the DFT code, 3 runs (85 atoms): 37 to 62 s each on one H100.", "PBEsol single point of a clean slab, with the search for lower states, in the DFT code (84 atoms): 324 s on 16 vCPUs (AMD EPYC).", "PBEsol states of a free atom in the DFT code (1 atoms): 22 s on 8 vCPUs (AMD EPYC).", "PBEsol single points for the adatom's vibrations in the DFT code, 3 runs (85 atoms): 22 to 34 s each on one H100.", "r²SCAN+rVV10 single point of a clean slab, with the search for lower states, in the DFT code (84 atoms): 3,521 s on 16 vCPUs (AMD EPYC).", "r²SCAN+rVV10 states of a free atom in the DFT code (1 atoms): 61 s on 8 vCPUs (AMD EPYC).", "r²SCAN+rVV10 points that settle a minimum, and its search for lower states, in the DFT code (85 atoms): 129 s on one H100.", "r²SCAN+rVV10 points that settle a saddle, and its search for lower states, in the DFT code, 3 runs (85 atoms): 155 to 261 s each on one H100.", "RPBE relaxation of a bulk metal in the DFT code (1 atoms): 7 s on 8 vCPUs (AMD EPYC).", "RPBE relaxation of a clean slab, 2 runs (84 atoms): 270 to 388 s each on 16 vCPUs (AMD EPYC).", "RPBE single point of a clean slab, with the search for lower states, in the DFT code (84 atoms): 469 s on 16 vCPUs (AMD EPYC).", "RPBE states of a free atom in the DFT code (1 atoms): 27 s on 8 vCPUs (AMD EPYC).", "RPBE points that settle a minimum, and its search for lower states, in the DFT code (85 atoms): 40 s on one H100.", "RPBE points that settle a saddle, and its search for lower states, in the DFT code, 3 runs (85 atoms): 40 to 44 s each on one H100."]}